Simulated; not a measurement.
{"material": "amorphous C₉₀B₅N₅ at 3.092 g/cm³", "nominal_atomic_percent": {"B": 5.0, "C": 90.0, "N": 5.0}, "how_its_cells_were_made": "Learned potentials (NEPs) cooled 6 melts of about 100 atoms (starting temperature 5000 to 6000 K) at 43 to 210 K/ps, at the stated density. Of several coolings of each, the amorphous one of lowest energy was annealed by the learned potential PET-MAD. The amorphous ones were 6 from NEP89. VASP, in r²SCAN+rVV10 without spin, then relaxed each glass's atoms at 0 K. Springs hindered gas molecules from forming while it was hot. The density is an input. So fast a quench leaves far more dangling bonds than a real film has, and the composition may really crystallise or unmix.", "cell": "Number 5 of 6. One cell's values scatter about the glass's.", "atoms_in_the_cell": {"B": 5, "C": 90, "N": 5}, "structure": {"method": "A learned potential's quench, last relaxed in r²SCAN+rVV10 by our DFT code.", "cubic_cell_side_angstrom": 8.65, "positions_angstrom": {"B": [[1.12, 3.69, 3.54], [6.91, 1.97, 1.66], [7.98, 7.23, 3.73], [3.07, 1.93, 7.2], [4.83, 8.12, 1.71]], "C": [[8.18, 6.61, 5.24], [4.14, 1.73, 2.68], [4.4, 0.98, 1.33], [0.75, 5.22, 3.5], [5.88, 4.85, 8.6], [7.88, 1.39, 3.97], [5.74, 1.41, 0.65], [3.72, 4.12, 3.37], [6.95, 4.86, 3.04], [1.22, 0.13, 7.91], [1.32, 3.48, 6.12], [5.07, 4.46, 4.47], [0.26, 0.7, 6.03], [5.83, 4.72, 7.16], [3.18, 5.11, 1.18], [0.48, 8.12, 6.89], [1.85, 0.85, 1.31], [0.7, 5.69, 4.96], [4.41, 4.07, 6.85], [7.06, 6.88, 7.52], [6.19, 6.01, 6.59], [5.46, 6.66, 5.44], [7.31, 8.08, 0.97], [8.45, 6.85, 6.79], [0.92, 4.84, 8.36], [3.5, 6.08, 0.29], [8.06, 2.36, 0.81], [0.47, 7.99, 2.91], [6.57, 4.73, 4.52], [0.57, 5.53, 7.21], [0.52, 1.47, 7.36], [3.16, 5.44, 5.29], [5.72, 3.72, 0.54], [4.47, 3.49, 5.41], [1.6, 3.48, 8.6], [3.11, 0.84, 0.68], [4.86, 7.79, 7.97], [4.94, 2.02, 5.21], [6.75, 3.68, 6.55], [2.03, 6.11, 3.29], [3.11, 3.67, 0.63], [4.65, 7.02, 0.53], [3.28, 5.41, 2.67], [5.37, 3.82, 1.94], [1.55, 2.63, 7.33], [6.37, 8.16, 2.05], [4.04, 3.03, 7.93], [3.77, 8.27, 7.28], [1.37, 0.56, 4.92], [4.3, 7.75, 3.11], [6.82, 0.47, 8.59], [0.34, 4.92, 0.91], [4.02, 3.18, 2.27], [4.52, 5.81, 4.66], [6.63, 2.39, 7.26], [1.03, 8.59, 0.68], [1.89, 3.07, 4.82], [1.55, 1.48, 2.59], [2.84, 0.46, 7.97], [7.8, 1.71, 8.11], [2.47, 7.96, 4.95], [7.12, 6.67, 0.45], [5.49, 2.55, 8.36], [6.25, 8.19, 7.52], [5.37, 8.51, 3.96], [6.32, 1.49, 6.02], [4.48, 6.23, 3.17], [2.45, 1.65, 4.75], [6.65, 8.0, 3.35], [5.83, 6.02, 0.83], [3.61, 1.38, 5.73], [6.69, 2.03, 3.26], [8.1, 5.79, 2.86], [3.73, 8.49, 5.83], [3.13, 3.93, 4.72], [6.6, 3.36, 2.69], [0.07, 7.84, 1.44], [0.56, 3.31, 1.14], [8.31, 6.12, 1.37], [2.12, 6.4, 4.83], [7.7, 1.27, 5.29], [0.84, 4.77, 6.1], [2.91, 8.23, 3.48], [0.56, 0.72, 3.52], [5.28, 1.46, 3.75], [5.16, 8.11, 5.38], [6.8, 6.0, 5.25], [2.85, 1.2, 3.33], [3.47, 5.22, 6.72], [5.65, 5.4, 2.28]], "N": [[1.14, 2.89, 2.41], [7.15, 3.71, 5.34], [6.09, 0.11, 6.25], [3.1, 6.02, 7.63], [1.87, 7.45, 2.76]]}}, "density": {"method": "It's an input.", "g_per_cm3": 3.09}, "pressure": {"method": "The static pressure at that density, in r²SCAN+rVV10 by our DFT code.", "known_error": "It was within 1.5 GPa of VASP's in 19 films. It depends on the quench, and isn't a prediction of a deposited film's stress.", "gpa": 6.3}, "thermal_conductivity": {"method": "Calculated by the harmonic theory of Allen and Feldman, in r²SCAN+rVV10 without spin, by our plane-wave PAW DFT code. That relaxed the cell's atoms again at its volume, to 0.003 eV/Å, and found its force constants by perturbation theory, at 500 eV and the k-point (¼, ¼, ¼). They were interpolated to 4×4×4 wavevectors, with the long-ranged forces of the Born charges. A mode's diffusivity sums its couplings to the others by the heat flux, and we gave that sum's delta function a Gaussian's standard deviation of 3 meV, which is four spacings of the lower half of the modes. The modes have Bose–Einstein statistics, and the structure is frozen at every temperature. Anharmonicity, the long free paths of sound waves, any electrons' heat and a film's interfaces are left out.", "known_error": "It failed its check, and can read far too low. For 17 films of silicon nitride, silicon and carbon at room temperature, it gave a median 0.7 of the measured value, and 0.4 to 1.0 for eight in ten. It told them apart no better than one constant does. Hydrogenated silicon came out at a third of the measured value, and a bulk diamond-like carbon at under a tenth. Three carbon films read 0.8 to 1.5 at room temperature, and 0.4 to 0.9 at 100 K.", "cautions": ["Some of these results are doubtful; see the notes after them."], "at_300_k_w_per_m_k": 2.18, "along_x_y_and_z_at_300_k_w_per_m_k": [1.88, 2.1, 2.57], "by_temperature_w_per_m_k": {"100 K": 0.455, "150 K": 0.896, "200 K": 1.36, "250 K": 1.8, "300 K": 2.18, "400 K": 2.76, "500 K": 3.15, "600 K": 3.4}, "notes_on_the_results": {"cautions": ["In this cell, halving or doubling the Gaussian changes the value at 300 K by 16%.", "In this cell, halving or doubling the Gaussian changes the value at 100 K by 50%."]}}, "dielectric_response": {"method": "Perturbation theory in r²SCAN+rVV10 by our DFT code, on a shifted 2×2×2 mesh, with the ions' part from the harmonic modes at Γ. One soft mode can dominate that part in a cell.", "known_error": "These weren't checked against measurements, and defect levels in a quenched cell's gap can inflate them. In 16 cells the electronic constant was a median 7% above that of a method in VASP, and the static one 11%. In this cell, the program warned that the k-points may be too few for this response.", "electronic_dielectric_constant": 13.7, "static_dielectric_constant": 15.0, "mean_born_charges_e": {"B": 1.07, "C": 0.01, "N": -1.3}}, "run_times": ["r²SCAN+rVV10 relaxation, perturbation theory with a field and Allen–Feldman sums in our DFT code (100 atoms): 345 s on 16 vCPUs (AMD EPYC)."]}